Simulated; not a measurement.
{"formula": "Pb4Zr3TiO12", "space_group": "Cm", "property": "surface energy and band edges", "of": {"face": "(0 0 1)", "terminations": ["3 Pb (out of 4 Pb), with 3 O at 0.30 Å beneath it as cut", "Pb (out of 4 Pb), with 8 O at 1.65 Å beneath it as cut"]}, "method": {"name": "r²SCAN on a slab", "program": "dft"}, "notes": ["The cut shares one plane's atoms unevenly between the two sides, and a face that ends in a whole plane can have very different values.", "The slab's two sides differ, so its energy and stress are their means, and any pair of numbers is in the order of the terminations.", "The slab is bare and stoichiometric. A learned potential (PET-OMat) chose its cut.", "The values leave out spin–orbit coupling.", "The remaining notes are on the crystal's structure and ground state.", "In a wide-gap oxide of Ti, V, Nb, Ta, Mo or W, the gap in r²SCAN is typically 0 to 15% below the measured edge of absorption, by our tests.", "With spin–orbit coupling a gap in r²SCAN is usually too narrow, so it needn't be nearer the real one than the gap without."], "caution": "Some of these results are doubtful; see the notes after them.", "values": {"mean_surface_energy_J_per_m2": null, "ionisation_energy_eV": null, "electron_affinity_eV": null}, "structure": {"cell": {"a": 11.717, "b": 11.62, "c": 4.187, "beta": 91.04}, "sites": [["Pb", "2a", 0, 0, 0], ["Pb", "2a", 0.4882, 0, 0.0007], ["Pb", "4b", 0.2388, 0.2431, 0.9941], ["Zr", "2a", 0.7169, 0, 0.5518], ["Zr", "4b", 0.4684, 0.2524, 0.5506], ["Ti", "2a", 0.2217, 0, 0.5313], ["O", "2a", 0.2031, 0, 0.1003], ["O", "2a", 0.697, 0, 0.0725], ["O", "4b", 0.0772, 0.3811, 0.5991], ["O", "4b", 0.085, 0.1171, 0.6028], ["O", "4b", 0.324, 0.1224, 0.5955], ["O", "4b", 0.3277, 0.3656, 0.5997], ["O", "4b", 0.4475, 0.2468, 0.0699]], "relaxed_in": "r²SCAN", "starting_structure": "a calculated one from the Open Quantum Materials Database", "slab": {"atoms": 100, "thickness_A": 20.9, "surface_cell": {"a": 8.25, "b": 8.25, "gamma": 90.5}}}, "ground_state": {"method": "r²SCAN", "program": "dft", "energy_above_hull_meV_per_atom": 34, "magnetic_order": "none"}, "notes_on_the_results": {"notes": ["As cut, the slab has an electric field inside, from a polar cut or from charge that passes between its sides, and it wasn't relaxed. Another termination of this face needn't have one. Such a field tilts a slab's levels, and makes its energy depend on its thickness. So its figures are unreliable, and none is given as a value.", "The cut breaks 10.3 Pb–O (2.38 to 2.46 Å), 4.4 Zr–O (2.19 to 2.20 Å) and 1.5 Ti–O (2.40 Å) bonds per nm², besides 11.8 Pb–O (2.82 to 3.07 Å) contacts, for the two new faces together."], "on_the_method": {"known_error": "None applies, since it gives no value."}}, "run_times": {"this_property": ["The learned potential PET-OMat, first guess at the structure, which DFT may not use (20 atoms): 13 s on 4 vCPUs (AMD EPYC).", "The learned potential PET-OMat, screening and relaxations of candidate slabs, 4 runs (at most 128 atoms): from 2.5 min (1 face) to 10 min (13 faces) on 16 vCPUs, summing to 20 min.", "r²SCAN single point, 16 runs: from 17 s (40 atoms, 3×3×3 k-mesh) to 11 min (120 atoms, 49 k-points, cell with vacuum) on 16 vCPUs (AMD EPYC), summing to 38 min.", "r²SCAN single point, 5 runs: from 26 s (20 atoms, 54 k-points) to 38 s (40 atoms, 6 k-points, cell with vacuum) on 4 vCPUs (AMD EPYC), summing to 2.7 min.", "r²SCAN relaxation in a fixed cell, 5 runs (cell with vacuum): from 38 s (40 atoms, 8 k-points, 8 steps) to 85 s (80 atoms, 4 k-points, 9 steps) on 16 vCPUs (AMD EPYC), summing to 5.0 min.", "r²SCAN single point with band energies, 2 runs (60 atoms, 10 k-points, bands at 26 k-points, cell with vacuum): 73 to 89 s each on 16 vCPUs (AMD EPYC).", "r²SCAN single point with band energies, 2 runs (20 atoms, bands at 1 k-point): 13 s (30 k-points) and 15 s (24 k-points) on 4 vCPUs (AMD EPYC).", "HSE06 single point with band energies (20 atoms, 24 k-points, bands at 2 k-points): 43 s on 16 vCPUs (AMD EPYC).", "HSE06 single point, 2 runs (40 atoms, 6 k-points, cell with vacuum): 11 to 12 min each on 16 vCPUs (AMD EPYC).", "Together these used 24 vCPU-hours.", "These runs were for 6 cuts of its faces together."]}}